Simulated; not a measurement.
{"formula": "Cs2PtH6", "space_group": "Fm-3m", "property": "surface energy and band edges", "of": {"face": "(1 1 0)", "termination": "2 H, with Cs2PtH2 at 1.16 Å beneath it as cut"}, "method": {"name": "r²SCAN on a slab, with HSE06 for the band edges that are marked so", "program": "dft", "known_error": "In our tests on ten faces, ionisation energies were on average 0.4 eV off in HSE06 and 0.8 in r²SCAN, and up to 1.1 and 1.7 too low (MgO), and seven faces' affinities 0.3 and 0.4 eV off on average, and up to 0.9 and 1.2; the surface energy is untested."}, "notes": ["The band edges are the crystal's own, and leave out the face's states in the gap.", "The cut breaks 21.1 Cs–H (3.23 Å) bonds per nm², for the two new faces together.", "The slab is bare and stoichiometric. A learned potential (PET-OMat) chose its cut and starting positions, from which r²SCAN relaxed it, with its middle held. A reconstruction may have been missed.", "The remaining notes are on the crystal's structure and ground state.", "The gap in r²SCAN is typically 20 to 30% too narrow, by our tests.", "With spin–orbit coupling a gap in r²SCAN is usually too narrow, so it needn't be nearer the real one than the gap without."], "values": {"surface_energy_J_per_m2": 0.18, "ionisation_energy_eV": 5.73, "electron_affinity_eV": 1.48, "ionisation_energy_hse06_eV": 6.15, "electron_affinity_hse06_eV": 1.26, "gap_at_face_eV": 3.96, "filled_surface_states_above_valence_top_eV": 0.29, "tensile_surface_stress_averaged_over_directions_N_per_m": 0.1, "outer_atoms_move_out_from_slab_middle_A": {"H": -0.12}}, "structure": {"cell": {"a": 8.978}, "sites": [["Cs", "8c", 0.25, 0.25, 0.25], ["Pt", "4a", 0, 0, 0], ["H", "24e", 0.1828, 0, 0]], "relaxed_in": "r²SCAN", "starting_structure": "a calculated one from the Materials Project", "slab": {"atoms": 54, "thickness_A": 19.0, "surface_cell": {"a": 6.35, "b": 8.98, "gamma": 90.0}}}, "ground_state": {"method": "r²SCAN", "program": "dft", "energy_above_hull_meV_per_atom": 0, "magnetic_order": "none"}, "notes_on_the_results": {"notes": ["The values leave out spin–orbit coupling, which takes the crystal's gap from 4.25 to 4.12 eV, and can move both band edges."]}, "run_times": {"this_property": ["The learned potential PET-OMat, first guess at the structure, which DFT may not use (9 atoms): 9 s on 4 vCPUs (AMD EPYC).", "The learned potential PET-OMat, screening and relaxations of candidate slabs, 3 runs (at most 128 atoms): from 44 s (1 face) to 5.0 min (10 faces) on 16 vCPUs (AMD EPYC), summing to 7.3 min.", "r²SCAN relaxation in a fixed cell, 6 runs (cell with vacuum): from 8 s (27 atoms, 9 k-points, 3 steps) to 33 s (72 atoms, 9 k-points, 4 steps) on 16 vCPUs (AMD EPYC), summing to 1.9 min.", "r²SCAN single point, 8 runs: from 8 s (9 atoms, 80 k-points) to 31 s (45 atoms, 2 k-points, cell with vacuum) on 4 vCPUs, summing to 2.1 min.", "r²SCAN single point, 4 runs (cell with vacuum): from 10 s (36 atoms, 12 k-points) to 24 s (72 atoms, 8 k-points) on 16 vCPUs (AMD EPYC), summing to 73 s.", "r²SCAN single point with band energies, 3 runs (cell with vacuum): from 10 s (36 atoms, 16 k-points, bands at 7 k-points) to 43 s (72 atoms, 8 k-points, bands at 15 k-points) on 16 vCPUs (AMD EPYC), summing to 90 s.", "r²SCAN single point with band energies, 2 runs (9 atoms, bands at 1 k-point): 5 s (3×3×3 k-mesh) and 5 s (4×4×4 k-mesh) on 4 vCPUs (AMD EPYC).", "HSE06 single point with band energies, 2 runs (9 atoms, 3×3×3 k-mesh, bands at 1 k-point): 4 to 5 s each on 16 vCPUs (AMD EPYC).", "HSE06 single point, 3 runs (cell with vacuum): from 16 s (27 atoms, 4 k-points) to 26 s (45 atoms, 2 k-points) on 16 vCPUs (AMD EPYC), summing to 68 s.", "Together these used 3.7 vCPU-hours.", "These runs were for 3 cuts of its faces together."]}}